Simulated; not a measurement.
{"formula": "Ba3MgTc2O9", "space_group": "P-3m1", "property": "refractive index and optical absorption", "method": {"name": "r²SCAN by independent particles, moved to HSE06's gap, without excitons, local fields, phonons or spin–orbit coupling", "program": "dft", "known_error": "Our tests don't cover a spectrum that fails its checks."}, "notes": ["The remaining notes are on the crystal's structure and ground state.", "r²SCAN can choose the wrong magnetic order, or give one to a crystal that really has none."], "caution": "Some of these results are doubtful; see the notes after them.", "values": {"refractive_index_at_589_nm": null, "onset_of_direct_absorption_at_1_per_μm_eV": null}, "structure": {"cell": {"a": 5.701, "c": 6.994}, "sites": [["Ba", "1a", 0, 0, 0], ["Ba", "2d", "1/3", "2/3", 0.3379], ["Mg", "1b", 0, 0, 0.5], ["Tc", "2d", "1/3", "2/3", 0.8312], ["O", "3e", 0.5, 0, 0], ["O", "6i", 0.1732, 0.8268, 0.6762]], "relaxed_in": "r²SCAN", "starting_structure": "a calculated one from the Alexandria database"}, "ground_state": {"method": "r²SCAN", "program": "dft", "energy_above_hull_meV_per_atom": 0, "magnetic_order": "antiferromagnetic", "kind_of_order_is_decided_in_this_method": false}, "notes_on_the_results": {"notes": ["The unshifted direct gap is under 0.15 eV. The dipoles grow as one over that gap, and a shift doesn't shrink them, so the absorption near the edge can be far too high. So none of the figures in these notes is given as a value.", "Optical spectrum by independent particles, in the DFT code with r²SCAN, without excitons, local fields, phonons or spin–orbit coupling. Every transition is moved up by 1.29 eV, which makes the least direct gap 1.38 eV, as in HSE06. That is also its band gap, to within 0.02 eV.", "The transition across r²SCAN's least direct gap is forbidden or nearly so: its Kane energy 2|p|²/m is under 0.01 eV. No transition at that point up to 3.0 eV higher has a mean Kane energy of 1 eV.", "Averaged over polarisations, absorption reaches 1 per μm (10⁴ cm⁻¹) at 1.38 eV, which is 0.02 eV above the band gap of 1.36 eV, and 10 per μm at 1.57 eV. At 589 nm (2.10 eV) it is 60 per μm.", "Some polarisation reaches 1 per μm at 1.38 eV, and at 1.61 eV all of them do, a spread of 0.24 eV.", "Up to 8 eV, the mean ε₂, smoothed by 0.1 eV, has 5 peaks, of which the lowest in energy and the most prominent are 29 at 1.7 eV, 5.4 at 2.7 eV, 4.7 at 3.1 eV and 5.4 at 5.3 eV.", "With the ions held, the mean permittivity is 10.41 in the static limit, for a long-wave index of 3.23 and a birefringence of 1.639. At 589 nm the mean refractive index is 1.33 (1.61 across c and 0.67 along c), with a birefringence of 0.969. That photon's energy lies above the direct gap, so the index there is the real part of a complex one, and can change fast with the wavelength. The mean index doesn't rise from 656 nm to 486, where it is 2.80 and 2.55, so it has no Abbe number.", "Sunlight (AM1.5G) offers 34.4 mA/cm² above the band gap of 1.36 eV, of which a film 500 nm thick on a mirror, with no reflection at its front, absorbs 33.0. With only the radiative loss of a perfect absorber with that gap, the film's efficiency would be 32.2%.", "The shift exceeds the gap that it corrects, so the strength of the absorption near the edge is uncertain. In a magnet one shift for all transitions is crude, and those within an ion's own shell, which colour many such crystals, are missing. Its magnetic order, with its orbitals, has less symmetry than the given structure, and so adds to any difference between polarisations. Domains, or warmth, would average that part out.", "The order of its spins splits polarisations that the given structure makes alike, so the spread of the onsets is unsure, and the birefringence may owe something to that order.", "HSE06 can hold up moments and open a false gap in a compound of a 4d or 5d metal that is really a metal, as many ruthenates and molybdates are.", "The remaining notes are on the crystal's structure and ground state.", "The magnetic order is in doubt, since the runs that ranked the orders may have filled the orbitals differently.", "In its magnetic order, a distortion strains the crystal by up to 1.6% and shifts atoms by up to 0.02 Å, which is averaged out in the structure that is given.", "Without a U, the gap in r²SCAN of a compound with moments on an open d shell can be several times too narrow."]}, "run_times": {"this_property": ["HSE06 single point with band energies, 2 runs (30 atoms, 30 k-points, bands at 6 k-points, spin-polarised): 76 s to 2.9 min each on 16 vCPUs (AMD EPYC).", "PBEsol+U single point, 6 runs (30 atoms, 12 k-points, spin-polarised): 14 to 23 s each on 4 vCPUs (AMD EPYC), summing to 1.8 min.", "PBEsol+U search for the lowest filling of the orbitals (30 atoms, 12 k-points, spin-polarised, light settings): 6.5 min on 4 vCPUs (AMD EPYC).", "r²SCAN single point with independent-particle optics (30 atoms, 288 k-points, 260 bands, k·p interpolation between the k-points, spin-polarised): 4.0 min on 16 vCPUs (AMD EPYC).", "r²SCAN single point with independent-particle optics (30 atoms, 288 k-points, 1 k-point for the optics, 85 empty bands, spin-polarised): 95 s on 16 vCPUs (AMD EPYC).", "Together these used 3.2 vCPU-hours."]}}